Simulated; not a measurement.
{"formula": "ScIr2B2", "space_group": "I4/mmm", "property": "electric field gradients and quadrupole couplings", "method": {"name": "r²SCAN", "program": "dft", "known_error": "These runs use's own PAW data, which differ from the ground state's."}, "notes": ["The gradients are for atoms at rest. Vzz is the tensor's principal value of largest size. A coupling is the size of eQVzz/h, for the isotope's tabulated quadrupole moment Q (Stone, IAEA, INDC(NDS)-0833, 2021).", "Spin–orbit coupling is left out, which can move the gradients at and beside Ir. In our tests it moved some heavy elements' by next to nothing, and Bi's in Bi₂Se₃ by over half."], "caution": "Some of these results are doubtful; see the notes after them.", "values": {"sites": {"Sc": {"Vzz_1e21_V_per_m2": -5.75, "asymmetry": 0.0, "isotope": "45Sc", "quadrupole_coupling_size_MHz": 30.6, "highest_NQR_line_MHz": 6.56}, "Ir": {"Vzz_1e21_V_per_m2": 25.9, "asymmetry": 0.0, "Vzz_axis": "along c", "isotope": "191Ir", "quadrupole_coupling_size_MHz": 511, "highest_NQR_line_MHz": 255}, "B": {"Vzz_1e21_V_per_m2": -0.1, "asymmetry": 0.0, "isotope": "11B", "quadrupole_coupling_size_MHz": 0.102, "highest_NQR_line_MHz": 0.051}}}, "structure": {"cell": {"a": 3.816, "c": 8.455}, "sites": [["Sc", "2a", 0, 0, 0], ["Ir", "4d", 0, 0.5, 0.25], ["B", "4e", 0, 0, 0.383]], "relaxed_in": "r²SCAN", "starting_structure": "a calculated one, made by putting other elements into a structure from the Materials Project or the Crystallography Open Database and relaxing it with the learned potential PET-OMat"}, "ground_state": {"method": "r²SCAN", "program": "dft", "energy_above_hull_meV_per_atom": 47, "magnetic_order": "none"}, "notes_on_the_results": {"notes": ["By Löwdin's projections in the DFT code, Ir's d orbitals hold 7.88 electrons, and dxy + dx²−y² − (dxz + dyz)/2 − dz² is −0.21, with z along the axis of Vzz. These counts move charge from anions to cations, so they compare only between sites with like neighbours, and to about 0.03 electron. A positive imbalance makes Vzz more positive, but uneven p orbitals, which aren't counted, often outweigh it.", "The gradient at Ir is less sure than the known error says.", "At Sc and B, a coarser mesh of k-points may change the gradient by up to a quarter, or by 0.04 × 10²¹ V/m² where it is small.", "The remaining notes are on the crystal's structure and ground state.", "Learned potentials relaxed some other structures of this formula and put them higher, and DFT didn't calculate them, so one may still be lower."]}, "run_times": {"this_property": ["r²SCAN single point with electric field gradients (5 atoms, 6,615 k-points): 2.1 min on 4 vCPUs (Intel Xeon).", "r²SCAN single point with electric field gradients on a coarser k-mesh as a check (5 atoms, 3,200 k-points): 21 s on 4 vCPUs (Intel Xeon).", "r²SCAN single point (5 atoms, 1,600 k-points): 10 s on 4 vCPUs (AMD EPYC).", "Together these used 11 vCPU-minutes."]}}